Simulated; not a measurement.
{"step": "NH2* + O* → NH* + OH*", "face": "RhAl(110)", "about": "Part of a network of reactions for the thermal atomic layer deposition of RhAl on itself. The slab was cut from the crystal at rev-vdW-DF2's lattice (a = 2.990 Å), and is 6.4 Å thick, with its lowest 50% of atoms held and Al and Rh outermost. In rev-vdW-DF2 it had the lowest surface energy of 8 endings of 5 low-index faces that aren't polar, each in its smallest cell, at chemical potentials midway between those of the film's equilibria with its two neighbouring solids. In rev-vdW-DF2's tests of this slab with Cl, CO and an adatom, a finer k-mesh than the energies' moved an energy of adsorption by up to 0.04 eV (2.3%), a wider cell (where the site was the same) by 0.009 eV (0.5%), and more held layers by 0.06 eV (3.7%), where the percentages are of those energies' mean size.", "method": "Plane-wave PAW DFT in our DFT code. rev-vdW-DF2 made the structures and vibrations, from starts that learned potentials proposed, and r²SCAN+rVV10, optB88-vdW and RPBE are single points on those structures. optB88-vdW is close kin to rev-vdW-DF2, so their agreement shows little, and RPBE has no dispersion, so it binds large fragments too weakly. A star marks what is adsorbed. Each fragment is alone in its cell on a clean face, where a film that grows is crowded and rough. Energies are electronic, with no zero-point energy unless they say so. The slab is Al32Rh32, with its lowest 32 atoms held, in a cell of 1.01 nm² by 22.5 Å, with a dipole correction. Its k-mesh is 2×2 shifted for structures and 3×3 for energies, which are extrapolated from a Gaussian smearing of 0.2 eV. Each energy had a search for lower electronic states. rev-vdW-DF2's also tested for a magnet, and the other methods have spin only where it found one. Wavenumbers are with the slab held still, so by the reduced mass the stretch of a bond to one of its atoms is too low, by up to about half where that atom is much the lighter. Reactants and products are each at their lowest found, and apart, from runs that aren't among those timed here. Atoms count as bonded within 1.22 times the sum of their covalent radii plus 0.1 Å, and hollows of different stacking aren't told apart.", "search": "The learned potential PET-MAD began 18 scans and 40 guesses with the bonds half made, and refined the lowest, which it also tried at 24 other places. Another learned potential climbed from 32 copies of the lowest tops. DFT tried 2 of the lowest paths, and a lower one may exist. Moves between sites and conformers are taken to be faster than the step. One calculator jumped between all these structures, which is the likely cause of any warning on its trajectory's energy.", "known_errors": ["Against 15 barriers of small molecules on Ru, Rh, Ir and NiAl, derived from measurements (three are those of functionals that match molecular beams, one of them RPBE), the mean absolute error was 0.41 eV (46% of the mean size) in rev-vdW-DF2, 0.50 (55%) in r²SCAN+rVV10, 0.35 (39%) in optB88-vdW and 0.16 (18%) in RPBE. On average rev-vdW-DF2 put the 7 from the gas 0.56 eV (77%) too low, the 5 splittings on the surface 0.29 eV (31%) too low and the 3 recombinations 0.28 eV (22%) too high. In rev-vdW-DF2, 29 differences between them of over 0.2 eV (0.87 on average) were 58% off, and 86% had the right sign. So rev-vdW-DF2 missed our pass mark (0.2 eV and 25%, with differences under 50% off and 85% right in sign). RPBE met it. Trends between faces are barely tested. No measured case had a halogen, a precursor or a large ligand, or was on Mo or a silicide.", "A random 162 steps were searched again on PET-MAD alone, about three times as hard and from another seed. In rev-vdW-DF2 its top was over 0.1 eV lower (about 14% of a typical barrier) in 24, and that much higher in 11. Only 10 of the lower ones were converged saddles that lead to the products, and those were at most 0.5 eV lower.", "As a test of the program alone, VASP made r²SCAN+rVV10 single points on the same structures for 1099 steps of smaller fragments without spin. Its barriers differed from our DFT code's by a mean 0.004 eV (0.6% of their mean size), and by at most 0.03."], "outcome": "The top is a saddle that was converged on DFT's forces, with a negative curvature along its mode. DFT relaxations from its two sides gave the structures before and after it. Those could stop at 0.05 eV/Å, so either may be a shelf and no true minimum.", "top_above_the_reactants_eV": {"rev-vdW-DF2": 1.14, "r²SCAN+rVV10": 1.15, "optB88-vdW": 1.22, "RPBE": 1.19, "range": "0.08 eV, 7% of their mean size (0.08 eV without RPBE)"}, "reaction_energy_eV": {"rev-vdW-DF2": 0.15, "r²SCAN+rVV10": 0.12, "optB88-vdW": 0.18, "RPBE": 0.21, "range": "0.09 eV, 55% of their mean size (0.06 eV without RPBE)", "signs": "agree"}, "rates": {"about": "By transition-state theory, at kT/h over the highest in free energy of the top and the two sides, with no tunnelling, diffusion or count of equivalent paths. Where two fragments meet, a constant is per site, and is to be multiplied by both coverages. The adsorbate's atoms vibrate harmonically on a rigid slab, with imaginary modes and those under 50 cm⁻¹ raised to that, which understates the entropy of what is loosely bound.", "°C": [200, 300, 400], "forward": {"rev-vdW-DF2_zero_point_change_to_the_top_eV": -0.14, "rev-vdW-DF2_prefactor_over_the_top_at_300_°C_per_s": "5.0e+12", "log10_rate_constant_per_s": {"rev-vdW-DF2": [2.1, 3.9, 5.3], "r²SCAN+rVV10": [1.9, 3.8, 5.2], "optB88-vdW": [1.2, 3.2, 4.6], "RPBE": [1.5, 3.5, 4.9], "range": [0.9, 0.7, 0.7], "range_without_RPBE": [0.9, 0.7, 0.7]}}, "backward": {"rev-vdW-DF2_zero_point_change_to_the_top_eV": -0.09, "rev-vdW-DF2_prefactor_over_the_top_at_300_°C_per_s": "1.9e+12", "log10_rate_constant_per_s": {"rev-vdW-DF2": [2.7, 4.4, 5.6], "r²SCAN+rVV10": [2.3, 4.1, 5.3], "optB88-vdW": [2.2, 3.9, 5.2], "RPBE": [2.8, 4.5, 5.6], "range": [0.6, 0.6, 0.4], "range_without_RPBE": [0.5, 0.5, 0.4]}}}, "in_rev-vdW-DF2": {"apart": {"NH2*": "N to 1 Al and 1 Rh", "O*": "O to 2 Al and 1 Rh", "NH*": "N to 2 Al and 1 Rh", "OH*": "O to 2 Al and 1 Rh"}, "along_the_path": {"before": {"eV_against_the_top_on_the_structures_mesh": -0.69, "parting_N1–H3_Å": 1.03, "forming_H3–O4_Å": 2.3, "bonded": "N to 1 Al and 1 Rh; O to 1 Al and 2 Rh"}, "top": {"eV_against_the_top_on_the_structures_mesh": 0.0, "parting_N1–H3_Å": 1.33, "forming_H3–O4_Å": 1.2, "bonded": "N to 1 Al and 1 Rh; O to 1 Al and 1 Rh"}, "after": {"eV_against_the_top_on_the_structures_mesh": -0.51, "parting_N1–H3_Å": 2.59, "forming_H3–O4_Å": 0.97, "bonded": "N to 1 Al and 2 Rh; O to 1 Al and 1 Rh"}}, "at_the_top": {"bonds_to_the_slab_Å": {"N1–Al(s)": [1.86], "N1–Rh(s)": [2.13], "O4–Al(s)": [1.78], "O4–Rh(s)": [2.17]}, "own_bonds_Å": {"N1–H2": 1.02, "N1–H3": 1.33, "H3–O4": 1.2}, "bader_charge_e": -1.82, "bader_charges_e": {"N1": -1.43, "H2": 0.37, "H3": 0.52, "O4": -1.28}, "work_function_eV": {"clean": 5.05, "with_it": 4.99}, "d_band_centre_of_the_bonded_atoms_when_clean_eV": -1.61, "largest_move_of_a_slab_atom_Å": 0.17, "wavenumbers_cm-1": "1220i 143 319 369 525 552 605 664 763 1248 1477 3433", "structure_Å": "N1 0.00 0.00 1.33; H2 -0.61 -0.11 2.15; H3 1.28 0.19 1.60; O4 2.43 0.39 1.33; Al(s) 0.45 -1.20 -0.01; Rh(s) -0.60 1.42 -0.14; Al(s) 2.11 1.55 0.01; Rh(s) 3.13 -1.03 -0.15"}}, "run_times": ["a search for a fragment's poses with the learned potential PET-MAD (67 atoms): 63 s on 16 vCPUs (AMD EPYC).", "a search for a step's saddles with the learned potential PET-MAD (68 atoms): 168 s on 16 vCPUs (AMD EPYC).", "rev-vdW-DF2 search for a saddle and its ends in our DFT code, with the learned potential PET-MAD choosing the steps (68 atoms): 408 s on 16 vCPUs (Intel Xeon).", "rev-vdW-DF2 relaxation of a slab in our DFT code (64 atoms): 21 s on 16 vCPUs (AMD EPYC).", "rev-vdW-DF2 single point on a slab in our DFT code, with a search for lower electronic states, 3 runs (64 to 68 atoms): 12 to 309 s each on 16 vCPUs (AMD EPYC).", "r²SCAN+rVV10 single point on a slab in our DFT code, with a search for lower electronic states, 2 runs (64 to 68 atoms): 55 to 75 s each on 16 vCPUs (AMD EPYC).", "optB88-vdW single point on a slab in our DFT code, with a search for lower electronic states, 2 runs (64 to 68 atoms): 19 to 46 s each on 16 vCPUs (AMD EPYC, Intel Xeon).", "RPBE single point on a slab in our DFT code, with a search for lower electronic states, 2 runs (64 to 68 atoms): 16 to 80 s each on 16 vCPUs (AMD EPYC, Intel Xeon).", "searches for saddles and their ends with a learned potential, and not DFT (68 atoms): 12 s on one shared H100.", "rev-vdW-DF2 force constants of an adsorbate by finite differences in our DFT code (68 atoms): 238 s on 16 vCPUs (AMD EPYC)."]}